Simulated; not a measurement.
{"formula": "BaGe2P2", "space_group": "P4_2mc", "property": "phonon spectrum", "method": {"name": "harmonic phonons by finite displacements in r²SCAN", "program": "The DFT code for the forces and phonopy 4.13 for the interpolation, with our own scripts for the force constants and sums", "known_error": "In our tests of r²SCAN on insulators without moments, the highest optical frequency at Γ, without any longitudinal shift, was typically 1.3% from the measured one (91 crystals) and the entropy at 298 K 1.2% (62), with nine in ten within about 6 and 4%, but one soft polar mode was 30% too low."}, "notes": ["The force constants are from frozen waves at 6 distinct wavevectors, on a superlattice that is at least 15 Å across.", "The LO–TO splitting is from Born charges and ε∞ found by perturbation theory with r²SCAN.", "The optical frequencies at Γ are without the shift of the longitudinal modes.", "The sums over the modes are given whether or not the crystal survives to each temperature, and leave out anharmonicity and thermal expansion.", "An instability between the calculated wavevectors could be missed, as could a weak one to a uniform strain.", "The Debye temperature is that of a Debye spectrum with the same mean frequency, and can lie far from the usual one, which rests on the sound waves.", "The dispersion's lines are in the reciprocal axes of the conventional cell, and run from Γ up to the wave that doubles the primitive cell. A point with * is interpolated, which is least sure for the lowest branches, and can make a real mode imaginary. At ζ = 0 the longitudinal modes have their shift for that direction."], "structure": {"cell": {"a": 7.66, "c": 8.54}, "sites": [["Ba", "2a", 0, 0, 0], ["Ba", "2c", 0, 0.5, 0.0287], ["Ge", "4e", 0.1666, 0.5, 0.6174], ["Ge", "4e", 0.3321, 0.5, 0.369], ["P", "8f", 0.2349, 0.2503, 0.7588]], "relaxed_in": "r²SCAN", "starting_structure": "a measured one from the Crystallography Open Database"}, "values": {"has_imaginary_modes": false, "highest_frequency_cm-1": 374, "optical_frequencies_at_gamma_cm-1": [50, 50, 57, 57, 58, 68, 73, 73, 80, 86, 94, 94, 99, 99, 103, 106, 106, 114, 119, 119, 135, 138, 154, 154, 156, 157, 160, 169, 169, 173, 176, 184, 184, 192, 197, 209, 216, 253, 253, 267, 272, 320, 320, 339, 339, 340, 340, 340, 341, 344, 344, 344, 347, 348, 357, 357, 361], "highest_longitudinal_frequency_at_gamma_cm-1": 369, "frequencies_at_zone_boundary_cm-1": {"X": [41, 46, 47, 50, 51, 52, 60, 66, 67, 77, 82, 83, 85, 87, 91, 92, 100, 101, 102, 109, 111, 123, 123, 139, 144, 144, 149, 159, 164, 165, 167, 171, 174, 182, 182, 191, 192, 200, 208, 216, 251, 257, 260, 268, 321, 326, 333, 335, 338, 340, 340, 342, 343, 344, 351, 353, 354, 356, 357, 374], "Z": [46, 46, 47, 47, 50, 50, 63, 63, 67, 67, 79, 79, 82, 82, 96, 96, 101, 101, 105, 105, 112, 112, 127, 127, 141, 141, 153, 153, 162, 162, 172, 172, 183, 183, 183, 183, 200, 200, 216, 216, 252, 252, 271, 271, 320, 320, 338, 338, 339, 339, 341, 341, 345, 345, 346, 346, 356, 356, 360, 360], "R": [49, 50, 50, 50, 55, 56, 61, 63, 73, 73, 74, 86, 86, 88, 90, 90, 100, 102, 104, 108, 122, 125, 127, 130, 134, 140, 150, 152, 166, 167, 169, 175, 175, 177, 186, 192, 198, 201, 208, 213, 250, 256, 259, 269, 321, 327, 330, 334, 335, 339, 342, 344, 344, 350, 351, 354, 354, 355, 358, 368], "M": [51, 51, 54, 55, 56, 56, 65, 70, 71, 78, 83, 83, 83, 88, 90, 90, 96, 104, 104, 114, 116, 119, 119, 138, 138, 145, 149, 160, 171, 172, 172, 173, 173, 177, 185, 185, 189, 202, 213, 213, 252, 257, 258, 258, 323, 323, 324, 333, 335, 335, 338, 341, 350, 352, 353, 353, 358, 359, 367, 367], "A": [53, 53, 57, 57, 60, 60, 69, 69, 81, 81, 82, 82, 82, 82, 86, 86, 97, 97, 104, 104, 129, 129, 130, 130, 139, 139, 152, 152, 172, 172, 173, 173, 177, 177, 187, 187, 194, 194, 210, 210, 254, 254, 258, 258, 323, 323, 330, 330, 334, 334, 346, 346, 349, 349, 356, 356, 357, 357, 363, 363]}, "dispersion_cm-1": {"(ζ, 0, 0)": {"ζ = 0": [0, 0, 0, 50, 50, 57, 57, 58, 68, 73, 79, 80, 86, 94, 95, 99, 99, 103, 106, 106, 114, 119, 122, 135, 138, 154, 156, 157, 160, 161, 169, 173, 175, 176, 184, 184, 192, 197, 209, 215, 253, 253, 267, 272, 320, 322, 339, 339, 339, 340, 341, 342, 344, 344, 347, 348, 349, 357, 361, 369], "ζ = 1/4*": [25, 28, 49, 50, 51, 55, 58, 62, 65, 70, 77, 81, 86, 88, 94, 94, 99, 101, 106, 111, 118, 120, 121, 138, 139, 151, 152, 158, 160, 162, 168, 172, 179, 180, 181, 184, 192, 199, 211, 213, 252, 253, 265, 269, 321, 324, 336, 337, 338, 340, 341, 343, 343, 344, 349, 351, 352, 357, 358, 372], "ζ = 1/2": [41, 46, 47, 50, 51, 52, 60, 66, 67, 77, 82, 83, 85, 87, 91, 92, 100, 101, 102, 109, 111, 123, 123, 139, 144, 144, 149, 159, 164, 165, 167, 171, 174, 182, 182, 191, 192, 200, 208, 216, 251, 257, 260, 268, 321, 326, 333, 335, 338, 340, 340, 342, 343, 344, 351, 353, 354, 356, 357, 374]}, "(ζ, ζ, 0)": {"ζ = 0": [0, 0, 0, 50, 50, 57, 57, 58, 68, 73, 79, 80, 86, 94, 95, 99, 99, 103, 106, 106, 114, 119, 122, 135, 138, 154, 156, 157, 160, 161, 169, 173, 175, 176, 184, 184, 192, 197, 209, 215, 253, 253, 267, 272, 320, 322, 339, 339, 339, 340, 341, 342, 344, 344, 347, 348, 349, 357, 361, 369], "ζ = 1/4*": [38, 43, 49, 50, 57, 59, 62, 62, 64, 72, 74, 81, 84, 91, 92, 96, 96, 98, 105, 109, 117, 120, 126, 137, 141, 147, 152, 159, 162, 165, 169, 177, 178, 179, 181, 183, 191, 203, 209, 211, 252, 253, 264, 266, 320, 324, 333, 336, 336, 337, 339, 342, 345, 348, 351, 351, 354, 355, 366, 368], "ζ = 1/2": [51, 51, 54, 55, 56, 56, 65, 70, 71, 78, 83, 83, 83, 88, 90, 90, 96, 104, 104, 114, 116, 119, 119, 138, 138, 145, 149, 160, 171, 172, 172, 173, 173, 177, 185, 185, 189, 202, 213, 213, 252, 257, 258, 258, 323, 323, 324, 333, 335, 335, 338, 341, 350, 352, 353, 353, 358, 359, 367, 367]}, "(0, 0, ζ)": {"ζ = 0": [0, 0, 0, 50, 50, 57, 57, 59, 68, 73, 73, 86, 86, 94, 94, 99, 99, 103, 106, 106, 114, 119, 119, 135, 138, 154, 154, 156, 157, 160, 169, 169, 173, 183, 184, 184, 197, 205, 215, 216, 253, 253, 267, 272, 320, 320, 339, 339, 339, 339, 340, 341, 344, 344, 347, 348, 357, 357, 358, 361], "ζ = 1/4*": [27, 27, 45, 49, 49, 55, 55, 63, 69, 69, 69, 84, 87, 89, 89, 100, 100, 104, 104, 106, 115, 124, 124, 124, 135, 150, 154, 154, 159, 162, 170, 170, 178, 183, 184, 184, 197, 204, 216, 216, 252, 252, 268, 272, 320, 320, 339, 339, 339, 340, 340, 341, 345, 345, 346, 347, 357, 357, 359, 361], "ζ = 1/2": [46, 46, 47, 47, 50, 50, 63, 63, 67, 67, 79, 79, 82, 82, 96, 96, 101, 101, 105, 105, 112, 112, 127, 127, 141, 141, 153, 153, 162, 162, 172, 172, 183, 183, 183, 183, 200, 200, 216, 216, 252, 252, 271, 271, 320, 320, 338, 338, 339, 339, 341, 341, 345, 345, 346, 346, 356, 356, 360, 360]}}, "density_of_states": {"bin_width_cm-1": 20, "percent_of_modes": [0, 1, 9, 9, 11, 6, 6, 6, 9, 6, 5, 0, 4, 3, 0, 0, 10, 14, 3]}, "mean_frequency_cm-1": 189, "mean_frequency_by_element_cm-1": {"Ba": 72, "Ge": 185, "P": 252}, "debye_temperature_of_the_mean_frequency_K": 363, "widest_gap_cm-1": 48, "branch_groups": [{"branches": 40, "range_cm-1": [0, 217], "kinetic_energy_percent": {"Ge": 41, "Ba": 30, "P": 29}}, {"branches": 4, "range_cm-1": [250, 272], "kinetic_energy_percent": {"Ge": 89, "P": 11}}, {"branches": 16, "range_cm-1": [320, 374], "kinetic_energy_percent": {"P": 76, "Ge": 24}}], "zero_point_energy_meV_per_atom": 35.2, "vibrational_free_energy_meV_per_atom": {"50 K": 34, "100 K": 30, "200 K": 11, "298 K": -18, "600 K": -151, "1000 K": -385}, "vibrational_entropy_J_per_K_mol_atoms": {"50 K": 4.3, "100 K": 11.9, "200 K": 24.4, "298 K": 33.1, "600 K": 49.8, "1000 K": 62.3}, "isochoric_heat_capacity_J_per_K_mol_atoms": {"50 K": 7.6, "100 K": 14.6, "200 K": 20.8, "298 K": 22.9, "600 K": 24.4, "1000 K": 24.7}, "isochoric_specific_heat_at_298_K_J_per_g_K": 0.332, "mean_on_site_force_constant_N_per_m": {"Ba": 49, "Ge": 183, "P": 133}, "rms_displacement_along_one_axis_at_298_K_Å": {"Ba": 0.117, "Ge": 0.087, "P": 0.095}, "rms_displacement_along_one_axis_at_0_K_Å": {"Ba": 0.044, "Ge": 0.041, "P": 0.052}, "rms_displacement_by_axis_at_298_K_Å": {"Ba": {"c": 0.112, "perpendicular to c": 0.12}, "Ge": {"c": 0.087, "perpendicular to c": 0.088}, "P": {"c": 0.103, "perpendicular to c": 0.091}}}, "ground_state": {"method": "r²SCAN", "program": "dft", "energy_above_hull_meV_per_atom": 0, "magnetic_order": "none"}, "notes_on_the_results": {"notes": ["The zone's boundary is listed only where a wave doubles the cell. The softest mode there has 49% of its kinetic energy on Ba, 39% on Ge and 12% on P, and moves the atoms mostly perpendicular to c. Ba moves furthest.", "The remaining notes are on the crystal's structure and ground state.", "At its size, the gap in r²SCAN is typically 20 to 40% too narrow, by our tests, and can be under half the real one."]}, "run_times": {"this_property": ["r²SCAN single point (20 atoms, 128 k-points): 76 s on 4 vCPUs (AMD EPYC).", "r²SCAN single point, 79 runs: from 33 s (20 atoms, 128 k-points) to 2.4 min (40 atoms, 64 k-points) on 16 vCPUs, summing to 1.7 h.", "r²SCAN DFPT permittivity and Born charges with their ground state (20 atoms, 48 k-points, 192-point k-mesh for the density and further k-points of its own for the field's response): 2.2 min on 16 vCPUs (AMD EPYC).", "phonopy, phonon spectrum and thermal properties from given force constants (20 atoms): 5 s on 4 vCPUs (Intel Xeon).", "phonopy, phonon density of states from given force constants (20 atoms): 2 s on 4 vCPUs (Intel Xeon).", "phonopy, phonon dispersion from given force constants (20 atoms): 2 s on 4 vCPUs (Intel Xeon).", "Together these used 28 vCPU-hours."]}}